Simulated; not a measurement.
{"formula": "Na5AlO4", "space_group": "Pbca", "property": "spin–orbit splittings at the band edges", "method": {"name": "r²SCAN with spin–orbit coupling", "program": "dft", "known_error": "In our tests on 11 semiconductors with no atom heavier than tellurium, r²SCAN's split-off energies were typically 5% under the measured ones (in Carrier and Wei, arXiv:cond-mat/0403409), while its gaps are usually too narrow, and its spin splittings have had only one test against measurement (Sakano et al., arXiv:1205.3005)."}, "notes": ["The bands, and so the gap, were made self-consistent with spin–orbit coupling, with no atom moved.", "The crystal has an inversion, which with time reversal keeps every level twofold, so no band's spins are split.", "Coordinates of k are in the reciprocal axes of the conventional cell.", "The remaining notes are on the crystal's structure and ground state.", "The gap in r²SCAN is typically 20 to 30% too narrow, by our tests."], "caution": "The crystal's structure or ground state is in some doubt; see the notes after the results.", "values": {"r²SCAN_gap_without_the_coupling_eV": 3.24, "r²SCAN_gap_with_the_coupling_eV": 3.24, "valence_top_at": "near k = (0.25, 0, 0)", "conduction_bottom_at": "Γ", "valence_spin_splitting_meV": 0, "valence_spin_splitting_coefficient_α_eV_Å": 0, "conduction_spin_splitting_meV": 0, "conduction_spin_splitting_coefficient_α_eV_Å": 0}, "structure": {"cell": {"a": 5.873, "b": 17.803, "c": 10.083}, "sites": [["Na", "8c", 0.0807, 0.1381, 0.199], ["Na", "8c", 0.0865, 0.5016, 0.1618], ["Na", "8c", 0.0868, 0.0645, 0.9399], ["Na", "8c", 0.1069, 0.7501, 0.0839], ["Na", "8c", 0.1091, 0.6727, 0.8277], ["Al", "8c", 0.1766, 0.1242, 0.4608], ["O", "8c", 0.1239, 0.6197, 0.0474], ["O", "8c", 0.198, 0.5484, 0.3735], ["O", "8c", 0.238, 0.6262, 0.6307], ["O", "8c", 0.2355, 0.7086, 0.3779]], "relaxed_in": "r²SCAN", "starting_structure": "a measured one from the Crystallography Open Database"}, "ground_state": {"method": "r²SCAN", "program": "dft", "energy_above_hull_meV_per_atom": 0, "magnetic_order": "none"}, "notes_on_the_results": {"notes": ["Without the coupling, neither edge is a threefold level that lies clear of the other bands, so no split-off energy is given.", "The remaining notes are on the crystal's structure and ground state.", "Learned potentials relaxed some other structures of this formula and put them higher, and DFT didn't calculate them, so one may still be lower."]}, "run_times": {"this_property": ["r²SCAN+SOC single point with band energies (80 atoms, 12 k-points, with a search for the band edges over many further k-points): 2.1 min on 16 vCPUs (Intel Xeon)."]}}